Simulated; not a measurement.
{"property": "XPS core-level shifts at a defect", "host": "β-Si₃N₄", "formula": "Si3N4", "space_group": "P6_3/m", "defect": "C on a site of N next to Ge on a site of Si", "symbol": "C_N–Ge_Si(-1)", "charge": -1, "series": ["Core-level shifts of Ge in β-Si₃N₄", "Core-level shifts of C in β-Si₃N₄", "Core-level shifts of the host's atoms around a guest on a site of N next to Ge on a site of Si in β-Si₃N₄"], "method": "Every value is calculated by DFT, and not measured, in the plane-wave PAW program VASP 6.6.1. The cell has 168 sites, on a lattice from r²SCAN in our DFT code, with one mean-value k-point, a cutoff of 410 eV, a finer grid for the density than usual and the PAW files C, Ge_d_GW, N and Si_GW. The start is the lowest state of this charge in an earlier search of many sites, shapes and spins, in r²SCAN and HSE06. Its relaxation is in the meta-GGA r²SCAN, as a closed shell. That state's bonds, charges and core levels are used to choose at most three atoms, within 5.5 Å of the defect. On that structure, r²SCAN, the screened hybrid HSE06 and the GGA PBEsol give each one's binding energy as the difference of two total energies (ΔSCF), without and with a whole core hole. Its electron leaves the cell, the valence electrons relax, and the atoms and the other core electrons are held. The hole has no spin, and there is no spin–orbit coupling. Such an energy holds a constant of the PAW file, so only its shift is given, from a reference in the same supercell. Our own code aligns each cell with the perfect one by its far atoms' core levels, and takes out the potential of a charged defect's images, as Kumagai and Oba's point charges (Phys. Rev. B 89, 195205) in the crystal's calculated static permittivity. Bader charges are from critic2, with the smooth valence density summed in the whole density's basins, so they can differ from all-electron ones. The warm-ups start from neutral atoms' density, which in a charged cell draws a harmless warning from VASP's mixer (BRMIX).", "definitions": "A positive shift is to a higher binding energy. It's that between two peaks of one sample, with one Fermi level, in the limit of few defects. A defect that moves the Fermi level also moves all the peaks together, which isn't counted. A charged defect's own potential is counted, with no screening by free carriers or by a nearby defect of the other sign. The initial-state part is from the Kohn–Sham core level in the ground state, and the screening part is the rest, which is negative where the electrons screen the hole better than at the reference. The final state is the one that an SCF with a closed shell reached, and there are no satellites, widths or intensities. Few atoms lie beside a dilute defect, so a shift doesn't show that its peak could be seen. A small v is a vacancy.", "lab_check": "This method missed its lab check, whose mark was a mean miss of 25%. On 36 shifts of a host's atom with one or two known bonds changed, r²SCAN's mean miss was 0.63 eV, or 56% of the measured shifts' mean size (59% in HSE06 and 52% in PBEsol). Of the 34 that were measured at 0.3 eV or more, it gave 33 the right sign and 1 almost no shift, but it gave the smaller shift of Si–H in silicon the wrong sign. All are lines of O, C, Si, Ge or As, so no metal's line was checked, and none was measured at a lone defect in a bulk crystal. They are of the same bond at a surface, at an interface or in a film, where its strain, screening and charge differ. Our shift was too large in 13 of the 14 where our defect was charged (mostly O–H), and too small in 15 of the 22 where it was neutral. On 6 shifts between two forms of a guest, mostly in heavily doped or implanted samples, r²SCAN's mean miss was 2.55 eV (89%), with every sign right. Most of that miss is from two shifts in SiO₂ between forms of opposite charge, which it made about 2.5 times too large.", "known_error": "In our tests in r²SCAN, a cell about twice as large moved 35 shifts at 16 charged defects by a mean 0.02 eV (1.5% of their mean size) and at most 0.08, and 12 shifts at 6 neutral ones by a mean 0.04 eV (6%) and at most 0.15, at a deep defect in silicon. A cutoff of 600 eV with harder PAW files for the light elements moved 20 shifts by a mean 0.01 eV (0.7%). Like atoms' core levels in the perfect cells differ by up to 0.04 eV, and mostly by under 0.01, so a shift of under 0.1 eV means little. Searching 61 defects again, with three times the random moves, found a lower state at 7 of their 183 stable charges (4%).", "notes": ["In our tests on a few gas molecules, the frozen core of this PAW file for Si made Si 2p shifts about 10% larger than all-electron ΔSCF's in PySCF with bonds to F or Cl, and about 20% with bonds to O."], "lines": [{"line": "Ge 2p", "atom": "Ge1", "which": "the defect's own Ge", "neighbours_in_r²SCAN": "1 C at 1.80 Å and 3 N at 1.85 Å", "Bader_charge_in_r²SCAN_e": 2.01, "against": "the line of Ge_Si(0) in the same crystal", "shift_eV": {"r²SCAN": -1.43, "HSE06": -1.45, "PBEsol": -1.36}, "agreement_between_methods": "The three methods agree on the sign. They span 0.09 eV, or 6% of their mean size.", "parts_in_r²SCAN_eV": {"initial_state": -1.3, "screening": -0.13}, "alignment_and_images_included_in_r²SCAN_eV": -0.43, "reference_sites_in_r²SCAN": [{"neighbours": "4 N at 1.82 Å", "Bader_charge_e": 2.19}]}, {"line": "C 1s", "atom": "C2", "which": "the defect's own C", "neighbours_in_r²SCAN": "2 Si at 1.73 Å and 1 Ge at 1.80 Å", "Bader_charge_in_r²SCAN_e": -2.41, "against": "the line of C_Si(0) in the same crystal", "shift_eV": {"r²SCAN": -8.74, "HSE06": -8.91, "PBEsol": -8.29}, "agreement_between_methods": "The three methods agree on the sign. They span 0.62 eV, or 7% of their mean size.", "parts_in_r²SCAN_eV": {"initial_state": -8.4, "screening": -0.34}, "alignment_and_images_included_in_r²SCAN_eV": -0.36, "reference_sites_in_r²SCAN": [{"neighbours": "4 N at 1.52 to 1.54 Å", "Bader_charge_e": 1.19}]}, {"line": "Si 2p", "atom": "Si4", "which": "the Si whose bonds the defect changes most, or one of several such, which is on or near a site of its own, 1.7 Å from the nearest part of the defect", "neighbours_in_r²SCAN": "1 C at 1.73 Å and 3 N at 1.75 to 1.76 Å", "Bader_charge_in_r²SCAN_e": 3.05, "against": "the line of Si in the perfect crystal", "shift_eV": {"r²SCAN": -1.54, "HSE06": -1.54, "PBEsol": -1.46}, "agreement_between_methods": "The three methods agree on the sign. They span 0.08 eV, or 5% of their mean size.", "parts_in_r²SCAN_eV": {"initial_state": -1.4, "screening": -0.14}, "alignment_and_images_included_in_r²SCAN_eV": -0.43, "reference_sites_in_r²SCAN": [{"neighbours": "4 N at 1.73 to 1.74 Å", "Bader_charge_e": 3.11}]}], "structure_in_r²SCAN": {"shape": "One Ge lies on a 4-fold site of Si, with 1 C at 1.80 Å and 3 N at 1.85 Å. One C lies on a 3-fold site of N, with 2 Si at 1.73 Å and 1 Ge at 1.80 Å. Those two atoms are 1.80 Å apart. The site of N that holds C is of kind 1 of 2, which has 3 Si at 1.73 to 1.74 Å in the perfect crystal.", "largest_force_eV_per_Å": 0.02, "triplet_above_the_closed_shell_at_this_structure_and_k_point_eV": 4.44, "nearest_and_most_shifted_atoms": {"columns": "atom, x, y and z (Å from the defect's middle), Bader charge (e), and initial-state shift (eV; C 1s, Ge 2p, N 1s and Si 2p) from its own site in the perfect crystal, or for one of the defect's own atoms from its reference", "rows": ["Ge1 -0.007 0.490 0.757 +2.01 -1.30", "C2 0.007 -0.489 -0.757 -2.41 -8.40", "Si3 0.212 -2.202 -0.691 +3.06 -1.38", "Si4 0.012 0.524 -2.160 +3.05 -1.40", "N5 0.051 -0.468 2.335 -2.13 -0.58", "N6 -1.454 1.641 0.821 -2.13 -0.63", "N7 1.446 1.642 0.792 -2.15 -0.69", "N8 -1.390 -2.892 -0.677 -2.34 -0.72", "N9 1.034 -2.698 -2.165 -2.34 -0.69", "N10 1.032 -2.674 0.798 -2.34 -0.64", "N11 -1.382 1.593 -2.173 -2.33 -0.62", "N12 1.400 1.605 -2.157 -2.34 -0.66", "N13 0.056 -0.420 -3.635 -2.34 -0.64", "Si14 0.019 0.528 3.715 +3.11 -0.54", "Si15 -2.707 -1.778 -0.680 +3.10 -0.40", "Si16 -2.989 0.901 0.779 +3.11 -0.53"]}, "references": {"C_Si(0)": "One C lies on a 4-fold site of Si, with 4 N at 1.52 to 1.54 Å.", "Ge_Si(0)": "One Ge lies on a 4-fold site of Si, with 4 N at 1.82 Å."}, "primitive_cell_Å": ["0.0000 0.0000 -2.9061", "3.8027 -6.5865 0.0000", "-7.6055 0.0000 0.0000"], "supercell_matrix": [[0, 2, 1], [0, 1, -1], [-4, -1, 0]], "nearest_image_Å": 13.2}, "run_times": ["r²SCAN relaxation in VASP, with core levels and a triplet's single point, 3 runs (168 atoms): 635 to 795 s each on 16 vCPUs (AMD EPYC, Intel Xeon).", "r²SCAN relaxation of the perfect cell in VASP, with core levels (168 atoms): 312 s on 16 vCPUs (AMD EPYC).", "r²SCAN single point in VASP, and its Bader charges in critic2, 4 runs (168 atoms): 360 to 489 s each on 16 vCPUs (AMD EPYC).", "r²SCAN single points without a core hole and with each, in VASP, from a semilocal warm-up, 5 runs (168 atoms): 261 to 973 s each on 16 vCPUs (AMD EPYC, Intel Xeon).", "HSE06 single point without a core hole, in VASP, from a semilocal warm-up, 4 runs (168 atoms): 697 to 1,073 s each on 16 vCPUs (AMD EPYC, Intel Xeon).", "HSE06 single point with a core hole, in VASP, from a semilocal warm-up, 8 runs (168 atoms): 567 to 1,320 s each on 16 vCPUs (AMD EPYC, Intel Xeon).", "PBEsol single points without a core hole and with each, in VASP, from a semilocal warm-up, 5 runs (168 atoms): 326 to 506 s each on 16 vCPUs (AMD EPYC).", "PBEsol single point without a core hole, in VASP, from a semilocal warm-up (168 atoms): 283 s on 16 vCPUs (AMD EPYC)."]}